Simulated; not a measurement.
{"formula": "MnB2", "space_group": "P6/mmm", "property": "surface energy and work function", "of": {"face": "(0 0 0 1)", "terminations": ["2 B, with Mn at 1.51 Å beneath it as cut", "Mn, with 2 B at 1.51 Å beneath it as cut"]}, "method": {"name": "r²SCAN on a slab", "program": "dft", "known_error": "In our r²SCAN tests on four faces of Fe and Ni, work functions were 0.25 to 1.0 eV too low, and Fe's mean surface energy matched measurement; other magnets' are untested."}, "notes": ["The slab was started in the crystal's magnetic order, and no other was tried at the face.", "The surface stress is rough: in our test on one face of a metal, it went from 0.8 to 1.9 N/m with the mesh and the thickness.", "The moments are sizes, for each element's outermost atoms, however deep those lie. Each is within a sphere whose radius is about 0.4 of its atom's shortest bond, so a change in that bond at the face changes the value by that alone.", "The cut breaks 76.7 Mn–B (2.30 Å) and 12.8 Mn–Mn (3.02 Å) bonds per nm², for the two new faces together.", "The slab's two sides differ, so its energy and stress are their means, and any pair of numbers is in the order of the terminations.", "The slab is bare and stoichiometric. A learned potential (PET-OMat) chose its cut and starting positions, from which r²SCAN relaxed it, with its middle held. A reconstruction may have been missed, and no other thickness was tried.", "The remaining notes are on the crystal's structure and ground state.", "r²SCAN can give a metal moments that are too large, or that the real one lacks, and can choose the wrong order."], "values": {"mean_surface_energy_J_per_m2": 2.57, "work_function_eV": [6.41, 4.47], "mean_tensile_surface_stress_averaged_over_directions_N_per_m": 1.9, "outer_atoms_move_out_from_slab_middle_A": [{"B": -0.06}, {"Mn": -0.06}], "moment_within_spheres_of_topmost_atoms_μB": [{"Mn": 2.64}, {"Mn": 3.49}], "their_moment_within_spheres_in_the_crystal_μB": [{"Mn": 2.9}, {"Mn": 2.9}]}, "measured": ["Measured on MnB2 (P6/mmm): work function 4.13 eV (298 K).", "Measured on MnB2 (P6/mmm): work function 4.14 eV (thermionic constant term, thermionic emission).", "Measured on MnB2 (P6/mmm): work function 4.14 eV (probably effective work function, thermionic emission)."], "structure": {"cell": {"a": 3.005, "c": 3.021}, "sites": [["Mn", "1a", 0, 0, 0], ["B", "2d", "1/3", "2/3", 0.5]], "relaxed_in": "r²SCAN", "starting_structure": "a measured one from the Crystallography Open Database", "slab": {"atoms": 12, "thickness_A": 12.1, "surface_cell": {"a": 3.01, "b": 3.01, "gamma": 120.0}}}, "ground_state": {"method": "r²SCAN", "program": "dft", "energy_above_hull_meV_per_atom": 3, "magnetic_order": "antiferromagnetic"}, "notes_on_the_results": {"notes": ["Another cut of this face gives 2.09 J/m²."]}, "run_times": {"this_property": ["The learned potential PET-OMat, first guess at the structure, which DFT may not use (6 atoms): 10 s on 4 vCPUs (AMD EPYC).", "The learned potential PET-OMat, screening and relaxations of candidate slabs, 3 runs (at most 96 atoms): from 29 s (1 face) to 2.3 min (12 faces) on 16 vCPUs (AMD EPYC), summing to 3.6 min.", "r²SCAN relaxation in a fixed cell, 4 runs (spin-polarised, cell with vacuum, 5 steps): from 51 s (12 atoms, 144 k-points) to 2.5 min (24 atoms, 72 k-points) on 16 vCPUs, summing to 6.5 min.", "r²SCAN single point, 4 runs (spin-polarised): from 46 s (12 atoms, 2,178 k-points) to 1.7 min (24 atoms, 198 k-points, cell with vacuum) on 16 vCPUs, summing to 5.1 min.", "r²SCAN single point, 4 runs (spin-polarised): from 19 s (6 atoms, 3,564 k-points) to 85 s (6 atoms, 4,050 k-points) on 4 vCPUs (AMD EPYC), summing to 3.8 min.", "Together these used 4.3 vCPU-hours.", "These runs were for 4 cuts of its faces together."]}}